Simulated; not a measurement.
{"formula": "Ba2Rh3AgSn4", "space_group": "P-4m2", "property": "electric field gradients and quadrupole couplings", "method": {"name": "r²SCAN", "program": "dft", "known_error": "In our tests on 74 crystals, 83 quadrupole couplings of various elements lay typically 10% from the measured ones, and within 25% four times in five, though small ones can be far off."}, "notes": ["The gradients are for atoms at rest. Vzz is the tensor's principal value of largest size. A coupling is the size of eQVzz/h, for the isotope's tabulated quadrupole moment Q (Stone, IAEA, INDC(NDS)-0833, 2021). A site's number counts its element's sites in the structure's order.", "Spin–orbit coupling is left out, which can move the gradients at and beside Sn. In our tests it moved some heavy elements' by next to nothing, and Bi's in Bi₂Se₃ by over half."], "values": {"sites": {"Ba": {"Vzz_1e21_V_per_m2": 2.61, "asymmetry": 0.2, "Vzz_axis": "along c", "isotope": "137Ba", "quadrupole_coupling_size_MHz": 14.9, "highest_NQR_line_MHz": 7.5}, "Rh1": {"Vzz_1e21_V_per_m2": 3.76, "asymmetry": 0.0}, "Rh2": {"Vzz_1e21_V_per_m2": -2.26, "asymmetry": 0.31}, "Ag": {"Vzz_1e21_V_per_m2": 6.41, "asymmetry": 0.0}, "Sn1": {"Vzz_1e21_V_per_m2": -5.54, "asymmetry": 0.0}, "Sn2": {"Vzz_1e21_V_per_m2": -7.45, "asymmetry": 0.0}, "Sn3": {"Vzz_1e21_V_per_m2": -4.12, "asymmetry": 0.75}}}, "structure": {"cell": {"a": 4.76, "c": 10.643}, "sites": [["Ba", "2g", 0, 0.5, 0.246], ["Rh", "1a", 0, 0, 0], ["Rh", "2g", 0, 0.5, 0.6211], ["Ag", "1b", 0.5, 0.5, 0], ["Sn", "1c", 0.5, 0.5, 0.5], ["Sn", "1d", 0, 0, 0.5], ["Sn", "2g", 0, 0.5, 0.8722]], "relaxed_in": "r²SCAN", "starting_structure": "a calculated one from the Alexandria database"}, "ground_state": {"method": "r²SCAN", "program": "dft", "energy_above_hull_meV_per_atom": 58, "magnetic_order": "none"}, "notes_on_the_results": {"notes": ["At Rh1, Rh2, Ag, Sn1, Sn2 and Sn3, a coarser mesh of k-points may change the gradient by up to a quarter, or by 0.04 × 10²¹ V/m² where it is small."]}, "run_times": {"this_property": ["r²SCAN single point with electric field gradients (10 atoms, 1,620 k-points): 31 s on 16 vCPUs (AMD EPYC).", "r²SCAN single point with electric field gradients (10 atoms, 768 k-points): 59 s on 4 vCPUs (AMD EPYC).", "Together these used 12 vCPU-minutes."]}}